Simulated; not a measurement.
{"formula": "Y4PdPt3", "space_group": "Pm", "property": "surface energy and work function", "of": {"face": "(0 0 1)", "terminations": ["Y, with Pt at 0.95 Å, Pt at 1.56 Å, Y at 2.55 Å and Y at 3.47 Å beneath it as cut", "Y, with Pd at 1.00 Å beneath it as cut"]}, "method": {"name": "r²SCAN on a slab", "program": "dft", "known_error": "In our r²SCAN tests, work functions were 0.2 eV too low on average and up to 0.7 (37 faces of 16 crystals), and five elements' mean surface energies within 21% of measurement; compounds' are untested."}, "notes": ["The surface stress is rough: in our test on one face of a metal, it went from 0.8 to 1.9 N/m with the mesh and the thickness.", "The cut breaks 16.0 Y–Pt (2.96 to 3.03 Å), 8.0 Y–Pd (3.00 Å) and 8.0 Y–Y (3.69 Å) bonds per nm², for the two new faces together.", "The slab's two sides differ, so its energy and stress are their means, and any pair of numbers is in the order of the terminations.", "The slab is bare and stoichiometric. A learned potential (PET-OMat) chose its cut and starting positions, from which r²SCAN relaxed it, with its middle held. A reconstruction may have been missed, and no other thickness was tried.", "The values leave out spin–orbit coupling."], "structure": {"cell": {"a": 5.55, "b": 4.516, "c": 7.055, "beta": 89.92}, "sites": [["Y", "1a", 0, 0, 0], ["Y", "1a", 0.2136, 0, 0.5017], ["Y", "1b", 0.4966, 0.5, 0.8627], ["Y", "1b", 0.7184, 0.5, 0.3706], ["Pd", "1a", 0.5111, 0, 0.1424], ["Pt", "1a", 0.7003, 0, 0.6415], ["Pt", "1b", 0.0103, 0.5, 0.7286], ["Pt", "1b", 0.2083, 0.5, 0.2248]], "relaxed_in": "r²SCAN", "starting_structure": "a calculated one from the Open Quantum Materials Database", "slab": {"atoms": 16, "thickness_A": 14.1, "surface_cell": {"a": 4.52, "b": 5.55, "gamma": 90.0}}}, "values": {"mean_surface_energy_J_per_m2": 1.4, "work_function_eV": [2.46, 2.51], "mean_tensile_surface_stress_averaged_over_directions_N_per_m": 1.5, "outer_atoms_move_out_from_slab_middle_A": [{"Y": -0.16}, {"Y": -0.2}]}, "ground_state": {"method": "r²SCAN", "program": "dft", "energy_above_hull_meV_per_atom": 0, "magnetic_order": "none"}, "notes_on_the_results": {"notes": ["Another cut of this face gives 1.31 J/m², as the mean of its two sides."]}, "run_times": {"this_property": ["The learned potential PET-OMat, first guess at the structure, which DFT may not use (8 atoms): 8 s on 4 vCPUs (AMD EPYC).", "The learned potential PET-OMat, screening and relaxations of candidate slabs, 3 runs (at most 112 atoms): from 55 s (1 face) to 2.6 min (15 faces) on 16 vCPUs, summing to 4.6 min.", "r²SCAN relaxation in a fixed cell, 5 runs (cell with vacuum): from 27 s (16 atoms, 56 k-points, 4 steps) to 3.4 min (32 atoms, 28 k-points, 4 steps) on 16 vCPUs, summing to 6.0 min.", "r²SCAN single point, 8 runs: from 38 s (8 atoms, 1,200 k-points) to 2.7 min (32 atoms, 50 k-points, cell with vacuum) on 16 vCPUs (Intel Xeon), summing to 10 min.", "Together these used 5.6 vCPU-hours.", "These runs were for 5 cuts of its faces together."]}}